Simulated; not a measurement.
{"formula": "C8H12N6NiO6", "space_group": "P2_1/c", "property": "band gap", "method": {"name": "HSE06, without phonons or spin–orbit coupling", "program": "dft", "known_error": "In our tests on 44 magnetic insulators of 3d metals, HSE06 missed the measured gap, mostly an edge of absorption, by 0.7 eV on average, and was usually too wide."}, "notes": ["Excitations within a partly filled d shell can absorb light far below this gap.", "Coordinates of k are in the reciprocal axes of the conventional cell.", "The remaining notes are on the crystal's structure and ground state.", "r²SCAN+rVV10 can choose the wrong magnetic order, or give one to a crystal that really has none."], "caution": "The crystal's structure or ground state is in some doubt; see the notes after the results.", "values": {"band_gap_eV": 5.22, "gap_type": "direct", "valence_top_at": "zone-boundary point k = (0.5, 0, 0)", "conduction_bottom_at": "zone-boundary point k = (0.5, 0, 0)", "least_direct_gap_eV": 5.22}, "structure": {"cell": {"a": 7.614, "b": 12.512, "c": 7.662, "beta": 118.91}, "sites": [["Ni", "2a", 0, 0, 0], ["C", "4e", 0.0181, 0.2432, 0.0893], ["C", "4e", 0.2617, 0.1903, 0.0521], ["C", "4e", 0.4101, 0.6004, 0.7207], ["C", "4e", 0.4212, 0.1332, 0.5739], ["O", "4e", 0.0968, 0.5219, 0.2917], ["O", "4e", 0.2697, 0.5515, 0.7293], ["O", "4e", 0.4225, 0.6229, 0.5679], ["N", "4e", 0.1001, 0.1544, 0.0566], ["N", "4e", 0.1199, 0.1688, 0.6038], ["N", "4e", 0.2742, 0.2041, 0.5789], ["H", "4e", 0.1163, 0.7425, 0.3967], ["H", "4e", 0.1076, 0.0404, 0.7197], ["H", "4e", 0.2304, 0.5544, 0.3702], ["H", "4e", 0.3662, 0.1451, 0.0234], ["H", "4e", 0.3447, 0.0621, 0.4873], ["H", "4e", 0.4873, 0.1747, 0.4945]], "relaxed_in": "r²SCAN+rVV10", "starting_structure": "a measured one from the Crystallography Open Database"}, "ground_state": {"method": "r²SCAN+rVV10", "program": "dft", "energy_above_hull_meV_per_atom": 175, "band_gap_eV": 3.42, "magnetic_order": "antiferromagnetic", "kind_of_order_is_decided_in_this_method": false}, "notes_on_the_results": {"notes": ["The remaining notes are on the crystal's structure and ground state.", "The magnetic order is undecided, since the lowest states are too close to rank with confidence. The spins lie 7.3 Å or more apart and hardly couple, so they would be paramagnetic at all but the lowest temperatures.", "The gap depends on the order: in r²SCAN+rVV10 and on the same k-points, another state, with a net moment of 2.0 μB per formula unit, has a gap that is 0.07 eV narrower."]}, "run_times": {"this_property": ["HSE06 single point with band energies (66 atoms, 10 k-points, bands at 6 k-points, spin-polarised): 70 s on 16 vCPUs (AMD EPYC)."]}}